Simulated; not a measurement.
{"material": "amorphous Hf₀.₆Sc₀.₄O₁.₈ on 4H-SiC", "family": "amorphous insulators on GaN and silicon carbide", "design": {"channel": "4H-SiC", "host": "Hf", "guest": "Sc", "share": 0.4, "nitrogen": 0}, "what": "one periodic stack of amorphous Hf₀.₆Sc₀.₄O₁.₈ and 4H-SiC(0001), with two interfaces", "formula": "Hf21Sc14C120H24O75Si120", "method": "Quenched from the melt with the learned potential PET-MAD, and partly relaxed in r²SCAN with the channel's inner planes held. The barriers use this stack's line-up, HSE06 edges for the channel, and dielectric-dependent PBE0 edges for the vibrating glass. The channel is two mirrored halves, whose backs are capped with hydrogen and face each other across a gap.", "check_against_measurements": {"summary": "Barriers for holes were compared with 18 photoemission values from three groups, mostly of simple oxides on GaN. A change of insulator within one group's values was 0.63 eV off, against 1.03 eV for predicting no change, but among the metal oxides alone it was hardly better than predicting no change. Barriers for electrons failed the same check (1.6 eV off, no better than no change), and oxynitrides, the interface's own dipole and the other properties are unchecked.", "properties": {"barrier for holes": {"bar": "missed, with an error in a change of 0.63 eV, where 0.5 was allowed and predicting no change gives 1.03", "least_change_taken_as_resolved": "0.65 eV"}}, "failed": {"barrier for electrons": "an error in a change of 1.63 eV, against a bar of 0.50 and 1.60 for predicting no change"}}, "known_limit": "Against 12 measured cases on GaN and SiC, ten of this method's conduction edges were within about 0.8 eV, as often high as low. MgO's was about 3 eV too low, and that of an oxide of Al and Ti 1.5 eV too high. So a change in the barrier for electrons between insulators was no better than predicting none.", "caveats": ["By our own rule, a cell is partly crystallised if its cations' strongest Bragg peak is over half a perfect crystal's. Glassy ones have 0.15 to 0.4 of it, and some lie between.", "The hybrid's gaps of these glasses can miss those of real films by about 2 eV either way. Silica's is 9.9 eV against a measured 8.9 (Afanas'ev and Stesmans, 2000), and MgO's barriers on GaN are 2.3 eV for holes and 0.1 for electrons, against a measured 1.2 and 2.8 (Supardan and colleagues, 2019)."], "against_photoemission": "This very pair wasn't compared. In the check's HfO₂ on 4H-SiC, the insulator's conduction edge over the channel's valence edge is 0.23 eV above one group's measured value, and the barrier for holes is 0.57 eV above one group's measured value. This design may miss by another amount.", "quench_ps": 13.8, "partly_crystallised": false, "strongest_bragg_peak_of_the_cations": 0.27, "barriers_ev": {"electrons": 0.45, "holes": 2.487}, "r2scan_gap_at_one_k_point_ev": 2.758, "largest_force_left_ev_angstrom": 0.125, "structure_from_learned_potential": {"lattice_angstrom": [[9.228, 5.328, 0.0], [-9.228, 5.328, 0.0], [0.0, 0.0, 43.646]], "sites_fractional": [["Si", 0.9988, 0.4919, 0.6272], ["Si", 0.1634, 0.8245, 0.629], ["Si", 0.0027, 0.9961, 0.6279], ["Si", 0.1657, 0.3296, 0.6294], ["Si", 0.3365, 0.6642, 0.6276], ["Si", 0.3315, 0.1632, 0.6297], ["Si", 0.5002, 0.492, 0.6276], ["Si", 0.6651, 0.8292, 0.6279], ["Si", 0.4996, 0.9968, 0.6276], ["Si", 0.6676, 0.3285, 0.6274], ["Si", 0.8325, 0.6598, 0.629], ["Si", 0.833, 0.1603, 0.629], ["C", 0.1676, 0.6608, 0.6138], ["C", 0.3304, 0.9954, 0.6149], ["C", 0.1663, 0.1647, 0.6141], ["C", 0.3333, 0.4953, 0.6144], ["C", 0.5006, 0.8303, 0.613], ["C", 0.4993, 0.3269, 0.6134], ["C", 0.6665, 0.6623, 0.6145], ["C", 0.8336, 0.9948, 0.6141], ["C", 0.6679, 0.1624, 0.6138], ["C", 0.8341, 0.4966, 0.6132], ["C", 0.9984, 0.8279, 0.6141], ["C", 0.9995, 0.3269, 0.6138], ["Si", 0.1669, 0.6659, 0.5704], ["Si", 0.3325, 0.9994, 0.5709], ["Si", 0.1666, 0.1666, 0.5706], ["Si", 0.3329, 0.4989, 0.5705], ["Si", 0.5001, 0.8329, 0.57], ["Si", 0.4995, 0.3319, 0.5703], ["Si", 0.6669, 0.666, 0.5706], ["Si", 0.8333, 0.9993, 0.5705], ["Si", 0.6671, 0.166, 0.5704], ["Si", 0.8335, 0.4998, 0.5702], ["Si", 0.9996, 0.8323, 0.5706], ["Si", 0.9999, 0.332, 0.5704], ["C", 0.1667, 0.5, 0.5559], ["C", 0.3333, 0.8333, 0.5559], ["C", 0.1667, 1.0, 0.5559], ["C", 0.3333, 0.3333, 0.5559], ["C", 0.5, 0.6667, 0.5559], ["C", 0.5, 0.1667, 0.5559], ["C", 0.6667, 0.5, 0.5559], ["C", 0.8333, 0.8333, 0.5559], ["C", 0.6667, 1.0, 0.5559], ["C", 0.8333, 0.3333, 0.5559], ["C", 0.0, 0.6667, 0.5559], ["C", 0.0, 0.1667, 0.5559], ["Si", 0.1667, 0.5, 0.5125], ["Si", 0.3333, 0.8333, 0.5125], ["Si", 0.1667, 1.0, 0.5125], ["Si", 0.3333, 0.3333, 0.5125], ["Si", 0.5, 0.6667, 0.5125], ["Si", 0.5, 0.1667, 0.5125], ["Si", 0.6667, 0.5, 0.5125], ["Si", 0.8333, 0.8333, 0.5125], ["Si", 0.6667, 1.0, 0.5125], ["Si", 0.8333, 0.3333, 0.5125], ["Si", 0.0, 0.6667, 0.5125], ["Si", 0.0, 0.1667, 0.5125], ["C", 0.1667, 0.6667, 0.498], ["C", 0.3333, 0.0, 0.498], ["C", 0.1667, 0.1667, 0.498], ["C", 0.3333, 0.5, 0.498], ["C", 0.5, 0.8333, 0.498], ["C", 0.5, 0.3333, 0.498], ["C", 0.6667, 0.6667, 0.498], ["C", 0.8333, 0.0, 0.498], ["C", 0.6667, 0.1667, 0.498], ["C", 0.8333, 0.5, 0.498], ["C", 0.0, 0.8333, 0.498], ["C", 0.0, 0.3333, 0.498], ["Si", 0.1667, 0.6667, 0.4548], ["Si", 0.3333, 0.0, 0.4548], ["Si", 0.1667, 0.1667, 0.4548], ["Si", 0.3333, 0.5, 0.4548], ["Si", 0.5, 0.8333, 0.4548], ["Si", 0.5, 0.3333, 0.4548], ["Si", 0.6667, 0.6667, 0.4548], ["Si", 0.8333, 0.0, 0.4548], ["Si", 0.6667, 0.1667, 0.4548], ["Si", 0.8333, 0.5, 0.4548], ["Si", 0.0, 0.8333, 0.4548], ["Si", 0.0, 0.3333, 0.4548], ["C", 1.0, 0.5, 0.4405], ["C", 0.1667, 0.8333, 0.4405], ["C", 0.0, 0.0, 0.4405], ["C", 0.1667, 0.3333, 0.4405], ["C", 0.3333, 0.6667, 0.4405], ["C", 0.3333, 0.1667, 0.4405], ["C", 0.5, 0.5, 0.4405], ["C", 0.6667, 0.8333, 0.4405], ["C", 0.5, 1.0, 0.4405], ["C", 0.6667, 0.3333, 0.4405], ["C", 0.8333, 0.6667, 0.4405], ["C", 0.8333, 0.1667, 0.4405], ["Si", 1.0, 0.5, 0.3971], ["Si", 0.1667, 0.8333, 0.3971], ["Si", 0.0, 0.0, 0.3971], ["Si", 0.1667, 0.3333, 0.3971], ["Si", 0.3333, 0.6667, 0.3971], ["Si", 0.3333, 0.1667, 0.3971], ["Si", 0.5, 0.5, 0.3971], ["Si", 0.6667, 0.8333, 0.3971], ["Si", 0.5, 1.0, 0.3971], ["Si", 0.6667, 0.3333, 0.3971], ["Si", 0.8333, 0.6667, 0.3971], ["Si", 0.8333, 0.1667, 0.3971], ["C", 0.1667, 0.6667, 0.3827], ["C", 0.3333, 0.0, 0.3827], ["C", 0.1667, 0.1667, 0.3827], ["C", 0.3333, 0.5, 0.3827], ["C", 0.5, 0.8333, 0.3827], ["C", 0.5, 0.3333, 0.3827], ["C", 0.6667, 0.6667, 0.3827], ["C", 0.8333, 0.0, 0.3827], ["C", 0.6667, 0.1667, 0.3827], ["C", 0.8333, 0.5, 0.3827], ["C", 0.0, 0.8333, 0.3827], ["C", 0.0, 0.3333, 0.3827], ["H", 0.1667, 0.6667, 0.3582], ["H", 0.3333, 0.0, 0.3582], ["H", 0.1667, 0.1667, 0.3582], ["H", 0.3333, 0.5, 0.3582], ["H", 0.5, 0.8333, 0.3582], ["H", 0.5, 0.3333, 0.3582], ["H", 0.6667, 0.6667, 0.3582], ["H", 0.8333, 0.0, 0.3582], ["H", 0.6667, 0.1667, 0.3582], ["H", 0.8333, 0.5, 0.3582], ["H", 0.0, 0.8333, 0.3582], ["H", 0.0, 0.3333, 0.3582], ["Si", 0.9962, 0.5051, 0.9992], ["Si", 0.1678, 0.8422, 0.9989], ["Si", 0.997, 0.0076, 0.9998], ["Si", 0.163, 0.3401, 0.9999], ["Si", 0.3302, 0.6749, 0.9983], ["Si", 0.3315, 0.1734, 0.9991], ["Si", 0.4968, 0.5074, 0.9989], ["Si", 0.6644, 0.8369, 0.9992], ["Si", 0.4982, 0.0078, 0.9995], ["Si", 0.6602, 0.3396, 0.0008], ["Si", 0.833, 0.6723, 1.0], ["Si", 0.8279, 0.1751, 0.9998], ["C", 0.1642, 0.6719, 0.0132], ["C", 0.3324, 0.007, 0.0143], ["C", 0.1639, 0.1727, 0.0138], ["C", 0.3301, 0.5073, 0.0133], ["C", 0.498, 0.8379, 0.0132], ["C", 0.4952, 0.3404, 0.0145], ["C", 0.6648, 0.6708, 0.0139], ["C", 0.8291, 0.0057, 0.0136], ["C", 0.6631, 0.1725, 0.0146], ["C", 0.8316, 0.5051, 0.0143], ["C", 1.0, 0.8407, 0.0137], ["C", 0.9973, 0.3387, 0.0142], ["Si", 0.1665, 0.6675, 0.0571], ["Si", 0.3332, 0.0014, 0.0574], ["Si", 0.1663, 0.1676, 0.0574], ["Si", 0.3328, 0.5014, 0.0572], ["Si", 0.4995, 0.8338, 0.0571], ["Si", 0.499, 0.3346, 0.0575], ["Si", 0.6662, 0.667, 0.0574], ["Si", 0.8324, 0.0009, 0.0573], ["Si", 0.6659, 0.1674, 0.0577], ["Si", 0.8333, 0.501, 0.0575], ["Si", 0.0004, 0.8348, 0.0573], ["Si", 0.9996, 0.3342, 0.0575], ["C", 0.1667, 0.5, 0.072], ["C", 0.3333, 0.8333, 0.072], ["C", 0.1667, 1.0, 0.072], ["C", 0.3333, 0.3333, 0.072], ["C", 0.5, 0.6667, 0.072], ["C", 0.5, 0.1667, 0.072], ["C", 0.6667, 0.5, 0.072], ["C", 0.8333, 0.8333, 0.072], ["C", 0.6667, 1.0, 0.072], ["C", 0.8333, 0.3333, 0.072], ["C", 0.0, 0.6667, 0.072], ["C", 0.0, 0.1667, 0.072], ["Si", 0.1667, 0.5, 0.1154], ["Si", 0.3333, 0.8333, 0.1154], ["Si", 0.1667, 1.0, 0.1154], ["Si", 0.3333, 0.3333, 0.1154], ["Si", 0.5, 0.6667, 0.1154], ["Si", 0.5, 0.1667, 0.1154], ["Si", 0.6667, 0.5, 0.1154], ["Si", 0.8333, 0.8333, 0.1154], ["Si", 0.6667, 1.0, 0.1154], ["Si", 0.8333, 0.3333, 0.1154], ["Si", 0.0, 0.6667, 0.1154], ["Si", 0.0, 0.1667, 0.1154], ["C", 0.1667, 0.6667, 0.1298], ["C", 0.3333, 0.0, 0.1298], ["C", 0.1667, 0.1667, 0.1298], ["C", 0.3333, 0.5, 0.1298], ["C", 0.5, 0.8333, 0.1298], ["C", 0.5, 0.3333, 0.1298], ["C", 0.6667, 0.6667, 0.1298], ["C", 0.8333, 0.0, 0.1298], ["C", 0.6667, 0.1667, 0.1298], ["C", 0.8333, 0.5, 0.1298], ["C", 0.0, 0.8333, 0.1298], ["C", 0.0, 0.3333, 0.1298], ["Si", 0.1667, 0.6667, 0.1731], ["Si", 0.3333, 0.0, 0.1731], ["Si", 0.1667, 0.1667, 0.1731], ["Si", 0.3333, 0.5, 0.1731], ["Si", 0.5, 0.8333, 0.1731], ["Si", 0.5, 0.3333, 0.1731], ["Si", 0.6667, 0.6667, 0.1731], ["Si", 0.8333, 0.0, 0.1731], ["Si", 0.6667, 0.1667, 0.1731], ["Si", 0.8333, 0.5, 0.1731], ["Si", 0.0, 0.8333, 0.1731], ["Si", 0.0, 0.3333, 0.1731], ["C", 1.0, 0.5, 0.1874], ["C", 0.1667, 0.8333, 0.1874], ["C", 0.0, 0.0, 0.1874], ["C", 0.1667, 0.3333, 0.1874], ["C", 0.3333, 0.6667, 0.1874], ["C", 0.3333, 0.1667, 0.1874], ["C", 0.5, 0.5, 0.1874], ["C", 0.6667, 0.8333, 0.1874], ["C", 0.5, 1.0, 0.1874], ["C", 0.6667, 0.3333, 0.1874], ["C", 0.8333, 0.6667, 0.1874], ["C", 0.8333, 0.1667, 0.1874], ["Si", 1.0, 0.5, 0.2308], ["Si", 0.1667, 0.8333, 0.2308], ["Si", 0.0, 0.0, 0.2308], ["Si", 0.1667, 0.3333, 0.2308], ["Si", 0.3333, 0.6667, 0.2308], ["Si", 0.3333, 0.1667, 0.2308], ["Si", 0.5, 0.5, 0.2308], ["Si", 0.6667, 0.8333, 0.2308], ["Si", 0.5, 1.0, 0.2308], ["Si", 0.6667, 0.3333, 0.2308], ["Si", 0.8333, 0.6667, 0.2308], ["Si", 0.8333, 0.1667, 0.2308], ["C", 0.1667, 0.6667, 0.2452], ["C", 0.3333, 0.0, 0.2452], ["C", 0.1667, 0.1667, 0.2452], ["C", 0.3333, 0.5, 0.2452], ["C", 0.5, 0.8333, 0.2452], ["C", 0.5, 0.3333, 0.2452], ["C", 0.6667, 0.6667, 0.2452], ["C", 0.8333, 0.0, 0.2452], ["C", 0.6667, 0.1667, 0.2452], ["C", 0.8333, 0.5, 0.2452], ["C", 0.0, 0.8333, 0.2452], ["C", 0.0, 0.3333, 0.2452], ["H", 0.1667, 0.6667, 0.2697], ["H", 0.3333, 0.0, 0.2697], ["H", 0.1667, 0.1667, 0.2697], ["H", 0.3333, 0.5, 0.2697], ["H", 0.5, 0.8333, 0.2697], ["H", 0.5, 0.3333, 0.2697], ["H", 0.6667, 0.6667, 0.2697], ["H", 0.8333, 0.0, 0.2697], ["H", 0.6667, 0.1667, 0.2697], ["H", 0.8333, 0.5, 0.2697], ["H", 0.0, 0.8333, 0.2697], ["H", 0.0, 0.3333, 0.2697], ["O", 0.6969, 0.481, 0.7822], ["Sc", 0.4663, 0.1897, 0.8797], ["O", 0.8418, 0.155, 0.6665], ["Sc", 0.3674, 0.5156, 0.6944], ["O", 0.0767, 0.3965, 0.7798], ["Hf", 0.9942, 0.6351, 0.693], ["O", 0.671, 0.4087, 0.8445], ["O", 0.0309, 0.9148, 0.8436], ["O", 0.6534, 0.3437, 0.964], ["O", 0.0911, 0.1949, 0.8466], ["O", 0.2164, 0.0678, 0.7362], ["O", 0.5203, 0.2727, 0.7246], ["Sc", 0.2524, 0.7353, 0.7494], ["O", 0.7441, 0.6796, 0.8365], ["O", 0.3198, 0.169, 0.6667], ["O", 0.5657, 0.0199, 0.7761], ["Sc", 0.7909, 0.3538, 0.9353], ["Sc", 0.9734, 0.3017, 0.6977], ["O", 0.4666, 0.3769, 0.8978], ["O", 0.8674, 0.8257, 0.73], ["O", 0.1841, 0.8507, 0.9618], ["O", 0.4517, 0.171, 0.7927], ["O", 0.9815, 0.0138, 0.9618], ["O", 0.6835, 0.814, 0.7833], ["O", 0.4654, 0.5235, 0.8453], ["O", 0.2588, 0.3571, 0.7247], ["O", 0.9677, 0.3711, 0.9064], ["O", 0.9816, 0.6139, 0.8542], ["Hf", 0.8405, 0.8321, 0.935], ["O", 0.2471, 0.8149, 0.8375], ["O", 0.5013, 0.4828, 0.6654], ["O", 0.831, 0.1953, 0.8529], ["O", 0.3679, 0.6585, 0.7261], ["O", 0.6687, 0.2077, 0.8964], ["Hf", 0.2793, 0.4508, 0.7655], ["O", 0.8299, 0.6447, 0.6672], ["O", 0.3134, 0.5103, 0.9077], ["O", 0.3294, 0.6857, 0.959], ["Sc", 0.1855, 0.1645, 0.6986], ["O", 0.7962, 0.9435, 0.8557], ["Hf", 0.4686, 0.3523, 0.8094], ["Sc", 0.1456, 0.5353, 0.9279], ["O", 0.6629, 0.8334, 0.6663], ["O", 0.5214, 0.0851, 0.8495], ["O", 0.2666, 0.9044, 0.7769], ["O", 0.9927, 0.4784, 0.665], ["Sc", 0.9149, 0.443, 0.7563], ["O", 0.8212, 0.2381, 0.7406], ["Hf", 0.6988, 0.6513, 0.7566], ["Sc", 0.143, 0.6063, 0.8191], ["Hf", 0.6463, 0.546, 0.8772], ["O", 0.4929, 0.0068, 0.9623], ["O", 0.4816, 0.5159, 0.9611], ["Sc", 0.5065, 0.6891, 0.8136], ["O", 0.1644, 0.4563, 0.8436], ["O", 0.8489, 0.0194, 0.91], ["O", 0.1794, 0.7133, 0.9059], ["Hf", 0.8478, 0.5803, 0.8144], ["O", 0.5063, 0.87, 0.9057], ["O", 0.8292, 0.1948, 0.9621], ["O", 0.8958, 0.0814, 0.7941], ["O", 0.5745, 0.5761, 0.7197], ["Hf", 0.837, 0.3792, 0.8681], ["O", 0.9901, 0.4988, 0.9613], ["O", 0.6678, 0.7021, 0.9063], ["O", 0.3988, 0.9224, 0.7244], ["O", 0.4958, 0.54, 0.7811], ["Hf", 0.7452, 0.045, 0.7599], ["O", 0.1681, 0.3366, 0.6683], ["Hf", 0.8422, 0.9359, 0.6962], ["O", 0.3557, 0.6701, 0.6658], ["O", 0.9, 0.4081, 0.8192], ["Hf", 0.4871, 0.8476, 0.6952], ["Hf", 0.8553, 0.8883, 0.8171], ["O", 0.9924, 0.8648, 0.9019], ["Sc", 0.9796, 0.1903, 0.9355], ["O", 0.8397, 0.6871, 0.9627], ["Hf", 0.9947, 0.2736, 0.8195], ["Hf", 0.3415, 0.8926, 0.9314], ["Sc", 0.4954, 0.6909, 0.9298], ["Hf", 0.6479, 0.0085, 0.872], ["O", 0.306, 0.9984, 0.8965], ["O", 0.7771, 0.4901, 0.9001], ["O", 0.6707, 0.3341, 0.6645], ["Sc", 0.335, 0.3385, 0.9364], ["O", 0.0528, 0.5028, 0.7218], ["O", 0.1515, 0.2135, 0.9041], ["O", 0.5006, 0.9869, 0.6646], ["O", 0.1596, 0.3439, 0.9612], ["O", 0.2721, 0.3057, 0.7936], ["O", 0.0289, 0.6272, 0.784], ["Hf", 0.9963, 0.0344, 0.8778], ["Hf", 0.1219, 0.8138, 0.8732], ["O", 0.672, 0.9297, 0.7211], ["O", 0.3219, 0.6585, 0.7903], ["Hf", 0.6305, 0.437, 0.6972], ["O", 0.0087, 0.9956, 0.6661], ["O", 0.1402, 0.7937, 0.6656], ["Sc", 0.0697, 0.8773, 0.7563], ["O", 0.8128, 0.5324, 0.7242], ["O", 0.3295, 0.1863, 0.962], ["O", 0.5378, 0.8712, 0.8339], ["O", 0.8997, 0.7676, 0.7869], ["Hf", 0.2745, 0.37, 0.8676], ["O", 0.9786, 0.1244, 0.7156], ["Hf", 0.425, 0.9653, 0.8132], ["O", 0.1056, 0.7677, 0.727], ["O", 0.3614, 0.2446, 0.848], ["O", 0.6657, 0.8255, 0.9611], ["Hf", 0.4114, 0.0931, 0.748]]}, "structure_after_r2scan": {"lattice_angstrom": [[9.228, 5.328, 0.0], [-9.228, 5.328, 0.0], [0.0, 0.0, 43.646]], "sites_fractional": [["Si", 0.9989, 0.492, 0.6269], ["Si", 0.1636, 0.824, 0.6291], ["Si", 0.0033, 0.9957, 0.6275], ["Si", 0.1656, 0.3291, 0.6293], ["Si", 0.337, 0.6643, 0.6276], ["Si", 0.3325, 0.163, 0.6296], ["Si", 0.5009, 0.4921, 0.6277], ["Si", 0.6664, 0.829, 0.6276], ["Si", 0.5001, 0.9962, 0.628], ["Si", 0.668, 0.3285, 0.6273], ["Si", 0.8336, 0.6602, 0.629], ["Si", 0.8328, 0.1603, 0.6288], ["C", 0.168, 0.6608, 0.6139], ["C", 0.3311, 0.9949, 0.6151], ["C", 0.1671, 0.1645, 0.6141], ["C", 0.3338, 0.4951, 0.6145], ["C", 0.5013, 0.8304, 0.6131], ["C", 0.4999, 0.3272, 0.6135], ["C", 0.6671, 0.662, 0.6146], ["C", 0.8344, 0.9949, 0.614], ["C", 0.6674, 0.1621, 0.6138], ["C", 0.8344, 0.4966, 0.6132], ["C", 0.9993, 0.8278, 0.614], ["C", 0.9998, 0.327, 0.6138], ["Si", 0.1671, 0.6659, 0.5704], ["Si", 0.3326, 0.9992, 0.571], ["Si", 0.1667, 0.1666, 0.5706], ["Si", 0.333, 0.4987, 0.5706], ["Si", 0.5002, 0.8329, 0.5701], ["Si", 0.4996, 0.3319, 0.5704], ["Si", 0.667, 0.6659, 0.5706], ["Si", 0.8334, 0.9992, 0.5705], ["Si", 0.6669, 0.1659, 0.5704], ["Si", 0.8335, 0.4998, 0.5702], ["Si", 0.9997, 0.8321, 0.5705], ["Si", 1.0, 0.3319, 0.5704], ["C", 0.1667, 0.5, 0.5559], ["C", 0.3333, 0.8333, 0.5559], ["C", 0.1667, 1.0, 0.5559], ["C", 0.3333, 0.3333, 0.5559], ["C", 0.5, 0.6667, 0.5559], ["C", 0.5, 0.1667, 0.5559], ["C", 0.6667, 0.5, 0.5559], ["C", 0.8333, 0.8333, 0.5559], ["C", 0.6667, 1.0, 0.5559], ["C", 0.8333, 0.3333, 0.5559], ["C", 0.0, 0.6667, 0.5559], ["C", 0.0, 0.1667, 0.5559], ["Si", 0.1667, 0.5, 0.5125], ["Si", 0.3333, 0.8333, 0.5125], ["Si", 0.1667, 1.0, 0.5125], ["Si", 0.3333, 0.3333, 0.5125], ["Si", 0.5, 0.6667, 0.5125], ["Si", 0.5, 0.1667, 0.5125], ["Si", 0.6667, 0.5, 0.5125], ["Si", 0.8333, 0.8333, 0.5125], ["Si", 0.6667, 1.0, 0.5125], ["Si", 0.8333, 0.3333, 0.5125], ["Si", 0.0, 0.6667, 0.5125], ["Si", 0.0, 0.1667, 0.5125], ["C", 0.1667, 0.6667, 0.498], ["C", 0.3333, 0.0, 0.498], ["C", 0.1667, 0.1667, 0.498], ["C", 0.3333, 0.5, 0.498], ["C", 0.5, 0.8333, 0.498], ["C", 0.5, 0.3333, 0.498], ["C", 0.6667, 0.6667, 0.498], ["C", 0.8333, 0.0, 0.498], ["C", 0.6667, 0.1667, 0.498], ["C", 0.8333, 0.5, 0.498], ["C", 0.0, 0.8333, 0.498], ["C", 0.0, 0.3333, 0.498], ["Si", 0.1667, 0.6667, 0.4548], ["Si", 0.3333, 0.0, 0.4548], ["Si", 0.1667, 0.1667, 0.4548], ["Si", 0.3333, 0.5, 0.4548], ["Si", 0.5, 0.8333, 0.4548], ["Si", 0.5, 0.3333, 0.4548], ["Si", 0.6667, 0.6667, 0.4548], ["Si", 0.8333, 0.0, 0.4548], ["Si", 0.6667, 0.1667, 0.4548], ["Si", 0.8333, 0.5, 0.4548], ["Si", 0.0, 0.8333, 0.4548], ["Si", 0.0, 0.3333, 0.4548], ["C", 1.0, 0.5, 0.4405], ["C", 0.1667, 0.8333, 0.4405], ["C", 0.0, 0.0, 0.4405], ["C", 0.1667, 0.3333, 0.4405], ["C", 0.3333, 0.6667, 0.4405], ["C", 0.3333, 0.1667, 0.4405], ["C", 0.5, 0.5, 0.4405], ["C", 0.6667, 0.8333, 0.4405], ["C", 0.5, 1.0, 0.4405], ["C", 0.6667, 0.3333, 0.4405], ["C", 0.8333, 0.6667, 0.4405], ["C", 0.8333, 0.1667, 0.4405], ["Si", 1.0, 0.5, 0.3971], ["Si", 0.1667, 0.8333, 0.3971], ["Si", 0.0, 0.0, 0.3971], ["Si", 0.1667, 0.3333, 0.3971], ["Si", 0.3333, 0.6667, 0.3971], ["Si", 0.3333, 0.1667, 0.3971], ["Si", 0.5, 0.5, 0.3971], ["Si", 0.6667, 0.8333, 0.3971], ["Si", 0.5, 1.0, 0.3971], ["Si", 0.6667, 0.3333, 0.3971], ["Si", 0.8333, 0.6667, 0.3971], ["Si", 0.8333, 0.1667, 0.3971], ["C", 0.1667, 0.6667, 0.3827], ["C", 0.3333, 0.0, 0.3827], ["C", 0.1667, 0.1667, 0.3827], ["C", 0.3333, 0.5, 0.3827], ["C", 0.5, 0.8333, 0.3827], ["C", 0.5, 0.3333, 0.3827], ["C", 0.6667, 0.6667, 0.3827], ["C", 0.8333, 0.0, 0.3827], ["C", 0.6667, 0.1667, 0.3827], ["C", 0.8333, 0.5, 0.3827], ["C", 0.0, 0.8333, 0.3827], ["C", 0.0, 0.3333, 0.3827], ["H", 0.1667, 0.6667, 0.3582], ["H", 0.3333, 0.0, 0.3582], ["H", 0.1667, 0.1667, 0.3582], ["H", 0.3333, 0.5, 0.3582], ["H", 0.5, 0.8333, 0.3582], ["H", 0.5, 0.3333, 0.3582], ["H", 0.6667, 0.6667, 0.3582], ["H", 0.8333, 0.0, 0.3582], ["H", 0.6667, 0.1667, 0.3582], ["H", 0.8333, 0.5, 0.3582], ["H", 0.0, 0.8333, 0.3582], ["H", 0.0, 0.3333, 0.3582], ["Si", 0.9984, 0.5038, 0.9994], ["Si", 0.1699, 0.8406, 0.999], ["Si", 0.9989, 0.006, 0.0], ["Si", 0.1653, 0.3388, 1.0], ["Si", 0.3329, 0.6735, 0.9987], ["Si", 0.3332, 0.1714, 0.9995], ["Si", 0.499, 0.5057, 0.9993], ["Si", 0.667, 0.8354, 0.9992], ["Si", 0.5005, 0.0065, 0.9998], ["Si", 0.6625, 0.338, 0.0007], ["Si", 0.8348, 0.6705, 0.0003], ["Si", 0.8302, 0.1734, 0.0], ["C", 0.1662, 0.6708, 0.0133], ["C", 0.3341, 0.0055, 0.0144], ["C", 0.1656, 0.1714, 0.0138], ["C", 0.3321, 0.506, 0.0134], ["C", 0.5006, 0.837, 0.0131], ["C", 0.4974, 0.3389, 0.0145], ["C", 0.6668, 0.6696, 0.0141], ["C", 0.8311, 0.0045, 0.0136], ["C", 0.6652, 0.1714, 0.0146], ["C", 0.8333, 0.5037, 0.0143], ["C", 0.0019, 0.8394, 0.0136], ["C", 0.9994, 0.3375, 0.0142], ["Si", 0.1667, 0.6672, 0.0571], ["Si", 0.3334, 0.0011, 0.0574], ["Si", 0.1664, 0.1673, 0.0574], ["Si", 0.3329, 0.5011, 0.0573], ["Si", 0.5, 0.8335, 0.0571], ["Si", 0.4994, 0.3343, 0.0575], ["Si", 0.6664, 0.6667, 0.0574], ["Si", 0.8325, 0.0006, 0.0573], ["Si", 0.6662, 0.1672, 0.0577], ["Si", 0.8335, 0.5006, 0.0575], ["Si", 0.0008, 0.8346, 0.0573], ["Si", 0.9999, 0.334, 0.0575], ["C", 0.1667, 0.5, 0.072], ["C", 0.3333, 0.8333, 0.072], ["C", 0.1667, 1.0, 0.072], ["C", 0.3333, 0.3333, 0.072], ["C", 0.5, 0.6667, 0.072], ["C", 0.5, 0.1667, 0.072], ["C", 0.6667, 0.5, 0.072], ["C", 0.8333, 0.8333, 0.072], ["C", 0.6667, 1.0, 0.072], ["C", 0.8333, 0.3333, 0.072], ["C", 0.0, 0.6667, 0.072], ["C", 0.0, 0.1667, 0.072], ["Si", 0.1667, 0.5, 0.1154], ["Si", 0.3333, 0.8333, 0.1154], ["Si", 0.1667, 1.0, 0.1154], ["Si", 0.3333, 0.3333, 0.1154], ["Si", 0.5, 0.6667, 0.1154], ["Si", 0.5, 0.1667, 0.1154], ["Si", 0.6667, 0.5, 0.1154], ["Si", 0.8333, 0.8333, 0.1154], ["Si", 0.6667, 1.0, 0.1154], ["Si", 0.8333, 0.3333, 0.1154], ["Si", 0.0, 0.6667, 0.1154], ["Si", 0.0, 0.1667, 0.1154], ["C", 0.1667, 0.6667, 0.1298], ["C", 0.3333, 0.0, 0.1298], ["C", 0.1667, 0.1667, 0.1298], ["C", 0.3333, 0.5, 0.1298], ["C", 0.5, 0.8333, 0.1298], ["C", 0.5, 0.3333, 0.1298], ["C", 0.6667, 0.6667, 0.1298], ["C", 0.8333, 0.0, 0.1298], ["C", 0.6667, 0.1667, 0.1298], ["C", 0.8333, 0.5, 0.1298], ["C", 0.0, 0.8333, 0.1298], ["C", 0.0, 0.3333, 0.1298], ["Si", 0.1667, 0.6667, 0.1731], ["Si", 0.3333, 0.0, 0.1731], ["Si", 0.1667, 0.1667, 0.1731], ["Si", 0.3333, 0.5, 0.1731], ["Si", 0.5, 0.8333, 0.1731], ["Si", 0.5, 0.3333, 0.1731], ["Si", 0.6667, 0.6667, 0.1731], ["Si", 0.8333, 0.0, 0.1731], ["Si", 0.6667, 0.1667, 0.1731], ["Si", 0.8333, 0.5, 0.1731], ["Si", 0.0, 0.8333, 0.1731], ["Si", 0.0, 0.3333, 0.1731], ["C", 1.0, 0.5, 0.1874], ["C", 0.1667, 0.8333, 0.1874], ["C", 0.0, 0.0, 0.1874], ["C", 0.1667, 0.3333, 0.1874], ["C", 0.3333, 0.6667, 0.1874], ["C", 0.3333, 0.1667, 0.1874], ["C", 0.5, 0.5, 0.1874], ["C", 0.6667, 0.8333, 0.1874], ["C", 0.5, 1.0, 0.1874], ["C", 0.6667, 0.3333, 0.1874], ["C", 0.8333, 0.6667, 0.1874], ["C", 0.8333, 0.1667, 0.1874], ["Si", 1.0, 0.5, 0.2308], ["Si", 0.1667, 0.8333, 0.2308], ["Si", 0.0, 0.0, 0.2308], ["Si", 0.1667, 0.3333, 0.2308], ["Si", 0.3333, 0.6667, 0.2308], ["Si", 0.3333, 0.1667, 0.2308], ["Si", 0.5, 0.5, 0.2308], ["Si", 0.6667, 0.8333, 0.2308], ["Si", 0.5, 1.0, 0.2308], ["Si", 0.6667, 0.3333, 0.2308], ["Si", 0.8333, 0.6667, 0.2308], ["Si", 0.8333, 0.1667, 0.2308], ["C", 0.1667, 0.6667, 0.2452], ["C", 0.3333, 0.0, 0.2452], ["C", 0.1667, 0.1667, 0.2452], ["C", 0.3333, 0.5, 0.2452], ["C", 0.5, 0.8333, 0.2452], ["C", 0.5, 0.3333, 0.2452], ["C", 0.6667, 0.6667, 0.2452], ["C", 0.8333, 0.0, 0.2452], ["C", 0.6667, 0.1667, 0.2452], ["C", 0.8333, 0.5, 0.2452], ["C", 0.0, 0.8333, 0.2452], ["C", 0.0, 0.3333, 0.2452], ["H", 0.1667, 0.6667, 0.2697], ["H", 0.3333, 0.0, 0.2697], ["H", 0.1667, 0.1667, 0.2697], ["H", 0.3333, 0.5, 0.2697], ["H", 0.5, 0.8333, 0.2697], ["H", 0.5, 0.3333, 0.2697], ["H", 0.6667, 0.6667, 0.2697], ["H", 0.8333, 0.0, 0.2697], ["H", 0.6667, 0.1667, 0.2697], ["H", 0.8333, 0.5, 0.2697], ["H", 0.0, 0.8333, 0.2697], ["H", 0.0, 0.3333, 0.2697], ["O", 0.7153, 0.4723, 0.7824], ["Sc", 0.4791, 0.1826, 0.8803], ["O", 0.8402, 0.1552, 0.6662], ["Sc", 0.3606, 0.5087, 0.6935], ["O", 0.0916, 0.3891, 0.7798], ["Hf", 0.9971, 0.6324, 0.6929], ["O", 0.6843, 0.4027, 0.8451], ["O", 0.0462, 0.9111, 0.8442], ["O", 0.6583, 0.3408, 0.9638], ["O", 0.1049, 0.1876, 0.8464], ["O", 0.2264, 0.0612, 0.7356], ["O", 0.5264, 0.271, 0.7252], ["Sc", 0.2666, 0.7326, 0.7507], ["O", 0.7592, 0.6736, 0.837], ["O", 0.3237, 0.1701, 0.6667], ["O", 0.5773, 0.0053, 0.7772], ["Sc", 0.7985, 0.352, 0.9359], ["Sc", 0.9711, 0.2919, 0.6975], ["O", 0.4761, 0.37, 0.898], ["O", 0.8821, 0.82, 0.7304], ["O", 0.1883, 0.8479, 0.9619], ["O", 0.4694, 0.1658, 0.7929], ["O", 0.9846, 0.0106, 0.9618], ["O", 0.6993, 0.8066, 0.7836], ["O", 0.4788, 0.5161, 0.8456], ["O", 0.268, 0.3507, 0.7247], ["O", 0.9771, 0.3645, 0.9073], ["O", 0.9955, 0.6072, 0.8547], ["Hf", 0.8474, 0.8281, 0.9353], ["O", 0.2606, 0.81, 0.8383], ["O", 0.5012, 0.4824, 0.6656], ["O", 0.8459, 0.1877, 0.854], ["O", 0.3718, 0.6526, 0.7254], ["O", 0.6805, 0.2029, 0.8968], ["Hf", 0.2938, 0.4433, 0.7659], ["O", 0.833, 0.6492, 0.6675], ["O", 0.3227, 0.505, 0.908], ["O", 0.3351, 0.6837, 0.9592], ["Sc", 0.188, 0.1582, 0.6987], ["O", 0.8075, 0.9345, 0.8554], ["Hf", 0.4845, 0.3453, 0.8099], ["Sc", 0.1534, 0.5284, 0.9291], ["O", 0.6659, 0.8315, 0.666], ["O", 0.5373, 0.081, 0.8499], ["O", 0.2778, 0.901, 0.7774], ["O", 0.9926, 0.4787, 0.6647], ["Sc", 0.9199, 0.4351, 0.7564], ["O", 0.8264, 0.228, 0.7424], ["Hf", 0.7133, 0.641, 0.7564], ["Sc", 0.159, 0.6014, 0.8202], ["Hf", 0.657, 0.5402, 0.8776], ["O", 0.4971, 0.005, 0.9625], ["O", 0.4855, 0.5128, 0.9614], ["Sc", 0.5227, 0.6835, 0.814], ["O", 0.1796, 0.4495, 0.8436], ["O", 0.8552, 0.0157, 0.9095], ["O", 0.1862, 0.7056, 0.9067], ["Hf", 0.863, 0.5738, 0.815], ["O", 0.515, 0.8651, 0.9062], ["O", 0.8342, 0.1912, 0.9621], ["O", 0.9092, 0.0745, 0.7946], ["O", 0.5835, 0.5768, 0.7205], ["Hf", 0.8484, 0.3707, 0.8687], ["O", 0.9947, 0.4968, 0.9615], ["O", 0.6749, 0.6949, 0.9067], ["O", 0.4115, 0.9202, 0.7253], ["O", 0.5128, 0.5324, 0.7818], ["Hf", 0.756, 0.0329, 0.7604], ["O", 0.167, 0.3342, 0.6684], ["Hf", 0.8452, 0.9212, 0.6962], ["O", 0.3567, 0.6694, 0.6657], ["O", 0.9127, 0.3992, 0.8201], ["Hf", 0.495, 0.8454, 0.6947], ["Hf", 0.8722, 0.8826, 0.8173], ["O", 0.0011, 0.8604, 0.9024], ["Sc", 0.9843, 0.1859, 0.9358], ["O", 0.8428, 0.6831, 0.9629], ["Hf", 0.0082, 0.2674, 0.8196], ["Hf", 0.3467, 0.8853, 0.9324], ["Sc", 0.5034, 0.6871, 0.9301], ["Hf", 0.6612, 0.0009, 0.8728], ["O", 0.3153, 0.9916, 0.8967], ["O", 0.789, 0.4861, 0.9003], ["O", 0.6716, 0.3343, 0.6644], ["Sc", 0.3426, 0.3353, 0.9366], ["O", 0.0485, 0.489, 0.7206], ["O", 0.1597, 0.2082, 0.9044], ["O", 0.5029, 0.9851, 0.6651], ["O", 0.1642, 0.3423, 0.9611], ["O", 0.289, 0.2976, 0.7931], ["O", 0.0435, 0.616, 0.7849], ["Hf", 0.0065, 0.0293, 0.8781], ["Hf", 0.1336, 0.8082, 0.8738], ["O", 0.68, 0.9218, 0.7212], ["O", 0.3369, 0.6511, 0.7907], ["Hf", 0.6306, 0.4345, 0.6972], ["O", 0.0102, 0.9941, 0.6657], ["O", 0.1405, 0.7934, 0.6659], ["Sc", 0.0822, 0.8728, 0.7562], ["O", 0.8146, 0.5279, 0.7244], ["O", 0.3315, 0.1824, 0.9623], ["O", 0.5489, 0.8629, 0.8348], ["O", 0.9161, 0.7599, 0.7874], ["Hf", 0.2863, 0.3626, 0.8678], ["O", 0.9791, 0.1134, 0.7151], ["Hf", 0.4396, 0.9606, 0.8139], ["O", 0.1139, 0.7543, 0.7283], ["O", 0.3752, 0.2373, 0.8481], ["O", 0.6717, 0.823, 0.9611], ["Hf", 0.4212, 0.0895, 0.7482]]}, "definitions": "The barrier for holes is the channel's valence edge less the insulator's, and that for electrons is the insulator's conduction edge less the channel's. By our own rule, the glass's valence edge passes over one filled level for every 20 anions, which in oxides usually puts it 0.2 to 0.7 eV under the highest, and with nitrogen can put it further. Its conduction edge passes over up to as many empty levels that are spread over fewer than ten atoms.", "run_times": ["r²SCAN and HSE06 on the channel's crystal (8 atoms): 8 s on 16 vCPUs (Intel Xeon).", "melt, quench and vibrations of the glass with PET-MAD, 6 runs (98 atoms): 1,134 to 1,281 s each on 4 vCPUs (Intel Xeon).", "r²SCAN relaxation of the glass in the DFT code, 6 runs (98 atoms): 154 to 332 s each on 16 vCPUs (AMD EPYC, Intel Xeon).", "levels of the glass in the DFT code, once with HSE06 and twice with dielectric-dependent PBE0, 6 runs (98 atoms): 350 to 711 s each on 16 vCPUs (AMD EPYC, Intel Xeon).", "melt and quench of the insulator on the channel with PET-MAD, 10 runs (278 atoms): 705 to 1,762 s each on 16 vCPUs (AMD EPYC, Intel Xeon).", "r²SCAN relaxation of the stack in the DFT code, 10 runs (374 atoms): 239 to 683 s each on 16 vCPUs (Intel Xeon)."]}